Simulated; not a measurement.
{"formula": "TlV3O6(SeO3)2", "space_group": "P6_3", "property": "relaxed structure and formation energy", "method": {"name": "r²SCAN+rVV10", "program": "our DFT code", "known_error": "On layered crystals in our tests, it missed measured formation enthalpies by 0.08 eV per atom and volumes by 1.9% on average. Its competing phases and elements may have used any of our builds. Put on one zero, their energies agreed within 0.13 meV per atom in nine of ten, but about one magnetic run in fifty ended in another state."}, "notes": ["The values with spin–orbit coupling rest on a further run, with no atom moved. All the others leave it out. In our tests on six compounds, our DFT code and VASP differed by 0.01 eV per atom on average in the coupling's effect on the formation energy.", "The hull is built from a list of measured and predicted phases of these elements, in the same method. Most of those were relaxed by a learned potential and then loosely by DFT, which in a few left the potential's cell as it was.", "In our tests the cohesive energies of 22 transition metals missed by 0.4 eV per atom on average, and a compound carries its elements' errors in proportion.", "Without spin–orbit coupling, which lowers free atoms of Tl, Pb, Bi and Po, the cohesive energy is too high.", "A label such as Se1 counts that element's sites, in the structure's order.", "The formation energy is relative to hcp Tl, bcc V, trigonal Se and O₂ molecules.", "Our list of phases has no other structure of this formula, so none was compared.", "In our tests on thirteen oxides of pentavalent V, the gap in r²SCAN was from 13% narrower than the measured one to 30% wider, and more often wider."], "values": {"formation_energy_eV_per_atom": -1.857, "energy_above_hull_meV_per_atom": 0, "cohesive_energy_eV_per_atom": 5.01, "band_gap_eV": 2.8, "gap_is_direct": false, "least_direct_gap_eV": 2.88, "density_g_per_cm3": 4.82, "volume_Å3_per_atom": 13.53, "magnetic_order": "none", "formation_energy_with_spin_orbit_eV_per_atom": -1.844, "band_gap_with_spin_orbit_eV": 2.79, "least_direct_gap_with_spin_orbit_eV": 2.88, "dimensions_of_bonding": 3, "is_polar": true, "nearest_neighbours_Å": {"V–O": 1.65, "Se–O": 1.71, "Tl–O": 2.87}, "neighbours": {"Tl": "9 O (3 at 2.87, 3 at 3.25 and 3 at 3.30 Å) [3 more O at 3.50 Å]", "V": "6 O (2 at 1.65 to 1.66 and 4 at 1.90 to 2.13 Å, the nearest two 103° apart) [VO₆ octahedron, uneven bonds, angles 77 to 103°]", "Se1 and Se2": "3 O at 1.71 to 1.72 Å [SeO₃ trigonal pyramid]", "O1": "2 V at 1.65 and 2.10 Å (143° apart) and 1 Tl at 3.25 Å", "O2": "1 Se at 1.72 Å, 1 V at 1.90 Å (Se–O–V 130°) and 1 Tl at 3.30 Å", "O3": "2 V at 1.66 and 2.13 Å (141° apart) and 1 Tl at 2.87 Å", "O4": "1 Se at 1.71 Å and 1 V at 1.97 Å (Se–O–V 129°)"}, "shortest_distances_of_other_pairs_Å": {"V–V": 3.56, "Tl–V": 3.66}, "lowest_mixture_of_other_formulas": [{"formula": "V2O3(SeO3)2", "space_group": "P2_1/c", "share_of_atoms": 0.481, "formation_energy_eV_per_atom": -1.715, "structure_is_from": "the Materials Project"}, {"formula": "TlVO2(SeO3)", "space_group": "Pna2_1", "share_of_atoms": 0.296, "formation_energy_eV_per_atom": -1.648, "structure_is_from": "the Materials Project"}, {"formula": "TlV3O8", "space_group": "P2_1/m", "share_of_atoms": 0.222, "formation_energy_eV_per_atom": -2.368, "structure_is_from": "the Materials Project"}], "energy_above_that_mixture_meV_per_atom": -16}, "measured": ["Measured at an unlisted temperature: a = 7.125 Å and c = 11.429 Å (Chang et al., Chemistry of Materials, 2009; COD 4001016). The relaxed volume is 3.0% smaller. In the measured cell, the relaxed fractional coordinates put every atom within 0.28 Å of its measured place.", "Measured: volume 13.96 Å³/atom (296 K, diffraction)."], "structure": {"cell": {"a": 7.06, "c": 11.287}, "sites": [["Tl", "2b", "1/3", "2/3", -0.0252], ["V", "6c", 0.1233, 0.3343, 0.3203], ["Se", "2a", 0, 0, 0.0951], ["Se", "2b", "1/3", "2/3", 0.551], ["O", "6c", 0.0797, 0.5396, 0.2942], ["O", "6c", 0.1179, 0.8656, 0.1615], ["O", "6c", 0.1239, 0.8707, 0.8541], ["O", "6c", 0.1983, 0.7828, 0.4856]], "relaxed_in": "r²SCAN+rVV10", "before_relaxation": {"source": "a measured one from the Crystallography Open Database", "space_group": "P6_3", "cell": {"a": 7.125, "c": 11.429}, "sites": [["Tl", "2b", "1/3", "2/3", 0], ["V", "6c", 0.1222, 0.3338, 0.3203], ["Se", "2a", 0, 0, 0.0982], ["Se", "2b", "1/3", "2/3", 0.5471], ["O", "6c", 0.0794, 0.5377, 0.2915], ["O", "6c", 0.1168, 0.8657, 0.162], ["O", "6c", 0.1243, 0.8689, 0.8549], ["O", "6c", 0.1999, 0.7821, 0.4831]]}}, "notes_on_the_results": {"notes": ["DFT reaches this structure both by itself and after a learned potential has taken the relaxation's first steps. No distortion of lower symmetry was looked for, except any that an order of spins or orbitals brings, so the crystal may be unstable against one.", "Through its 9 O, Tl shares edges with 6 V, and corners with 3 V and 3 Se. Through its 6 O, V shares edges with 2 Tl, and corners with 1 Tl, 4 V (V–O–V 141 to 143°) and 2 Se. Through its 3 O, Se1 shares corners with 3 Tl and 3 V. Through its 3 O, Se2 shares corners with 3 V.", "The relaxed crystal is itself among the listed phases, one from the Materials Project, and the Materials Project or the COD lists a sample in its space group.", "No moments survive from a start with parallel spins.", "The band gap is indirect, from K to a point near k = (0, 0, 0.33). The least direct gap lies at M. Here k is in the reciprocal axes of the conventional cell."]}, "run_times": {"relaxation_and_ground_state": ["The learned potential PET-OMat, first guess at the structure, which DFT may not use (36 atoms): 10 s on 4 vCPUs (AMD EPYC).", "Our DFT code, r²SCAN+rVV10 single point, 2 runs (36 atoms, 32 k-points, spin-polarised): 16 to 32 s each on 16 vCPUs (Intel Xeon).", "Our DFT code, r²SCAN+rVV10 single point (36 atoms, 18 k-points): 15 s on 4 vCPUs (Intel Xeon).", "Our DFT code, r²SCAN+rVV10 relaxation, 4 runs (36 atoms): from 12 s (32 k-points, 2 steps) to 24 s (32 k-points, 11 steps) on 16 vCPUs, summing to 72 s.", "Our DFT code, r²SCAN+rVV10 single point with band energies, 3 runs (36 atoms, 32 k-points): from 15 s (bands at 9 k-points) to 27 s (bands at 30 k-points) on 16 vCPUs (Intel Xeon), summing to 62 s.", "Our DFT code, r²SCAN+rVV10+SOC single point with band energies (36 atoms, 18 k-points, bands at 11 k-points): 52 s on 16 vCPUs (Intel Xeon).", "Together these used 64 vCPU-minutes."]}}